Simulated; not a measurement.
{"formula": "Zn3Se2S", "space_group": "Cc", "property": "self-trapping of a carrier as a small polaron", "of": {"carrier": "hole"}, "method": {"name": "r²SCAN supercell at one k-point, searched from several distortions in PBEsol, with the carrier's self-interaction avoided by taking its energy from an orbital of the distorted, neutral cell and its forces from a run with a twentieth of it", "program": "VASP 6.6.1, with our DFT code for the permittivities", "known_error": "In 34 cases in oxides and halides, of which only three were free holes, it agreed with measurement on whether a carrier traps itself."}, "notes": ["Only a few of the crystal's bonds and sites were distorted, so a trap elsewhere isn't ruled out.", "The remaining notes are on the crystal's structure and ground state.", "The gap in r²SCAN is typically 20 to 30% too narrow, by our tests."], "structure": {"cell": {"a": 6.825, "b": 11.823, "c": 6.822, "beta": 109.44}, "sites": [["Zn", "4a", 0, 0.0775, 0], ["Zn", "4a", 0.0034, 0.2432, 0.513], ["Zn", "4a", 0.0186, 0.4165, 0.0135], ["Se", "4a", 0.3817, 0.084, 0.1335], ["Se", "4a", 0.3826, 0.2521, 0.6334], ["S", "4a", 0.3823, 0.4187, 0.1342]], "relaxed_in": "r²SCAN", "starting_structure": "a calculated one from the Alexandria database"}, "values": {"trapping_energy_eV": 0.0}, "ground_state": {"method": "r²SCAN", "program": "our DFT code", "energy_above_hull_meV_per_atom": 5, "magnetic_order": "none"}, "notes_on_the_results": {"notes": ["The supercell has 48 atoms, and its images lie 10.4 Å apart. In that cell, at one mean-value k-point, away from Γ, VASP relaxed seven starting distortions with PBEsol, in which none bound the hole, and then the likeliest of them with r²SCAN. In r²SCAN, at that k-point, the undistorted cell's highest filled orbital is 59% on Se, 23% on Zn and 18% on S, counting only what lies within spheres about the atoms.", "No self-trapped hole was found. From the likeliest starting structure it spread too far to count as localised in both functionals, even when the forces that it exerts on the atoms were artificially increased. So the trapping energy is given as 0. A large polaron, wider than the cell, isn't ruled out.", "A starting distortion around a single atom was calculated for Se, Zn and S. A lower state may have been missed, since the starting structures covered one of the three sites of Zn. The valence-band top is mixed with Zn's 3d levels, which r²SCAN puts too high. That favours a free hole, so a hole that would trap itself may have been missed."]}, "run_times": {"this_property": ["Our DFT code, r²SCAN single point (12 atoms, 36 k-points): 8 s on 4 vCPUs (AMD EPYC 9R45).", "Our DFT code, r²SCAN DFPT Γ-point phonons, permittivity and Born charges with their ground state (12 atoms, 4×4×4 k-mesh, 6×6×6 k-mesh for the density and further k-points of its own for the field's response): 2.6 min on 16 vCPUs (AMD EPYC)."]}}